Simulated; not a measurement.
{"property": "core-level binding energies and their shifts (XPS)", "surface": "hydroxylated wurtzite ZnO(0001), with 5.6 bridging OH per nm²", "species": "SiHCl3 (trichlorosilane), adsorbed whole. Its Si is bonded to 1 O of the surface. It accepts 1 hydrogen bond. Within the slab 3 Zn–O bonds opened.", "structure_from": "r²SCAN+rVV10 in our DFT code relaxed it, after a search with a learned potential. It's the lowest structure found in which the adsorbate stays whole, but the search also met a lower product of a reaction. In that functional it lies at -1.79 eV from the clean slab and the free adsorbate.", "series": ["Core levels after adsorption of the chlorosilanes on hydroxylated wurtzite ZnO(0001), with 5.6 bridging OH per nm², changing the number of Cl", "Core levels after adsorption of SiHCl3 on hydroxylated (0001) faces of semiconductors, changing the compound", "Core levels after adsorption of SiHCl3 on hydroxylated crystalline oxides, changing the oxide"], "slab": "The slab was cut from the bulk crystal, with 4 bilayers, of which the lowest 2 are held. It has one OH for every two top Zn, at places that were sought with the learned potential PET-MAD and ranked in r²SCAN+rVV10. Its back has H on half of the O, which fills its bands. Here its cell has 13 H, 54 O, 48 Zn, Si and 3 Cl in all, on 1.08 nm², which makes 0.92 of the added species per nm². The slab is undoped, so the field of the crystal's spontaneous polarisation isn't screened by carriers.", "definition": "A binding energy is the energy that takes one electron out of that atom's core shell, with the other electrons relaxed and the nuclei held, as in the main line of an X-ray photoelectron spectrum (XPS). It counts from the clean face's vacuum level, with the substrate's own lines held where they are on the clean face, as spectra are aligned in practice. A measured spectrum counts from the sample's Fermi level, and so lies several eV lower, so it's the distances between the lines here, the substrate's included, that compare with one. A shift is this line less the other, so that a positive one is a higher binding energy. Its initial-state part is the change in the depth of the shell's Kohn–Sham level without a hole, and its final-state part is the rest, which is negative where the hole is better screened. Satellites, multiplets and vibrations are left out.", "method": "Plane-wave PAW DFT in VASP 6.6.1, in r²SCAN, HSE06 and PBEsol, all on that one structure, with a cutoff of 450 eV, real-space projectors, Gaussian smearing of 0.05 eV, the Γ point, and the Coulomb kernel cut off across the vacuum. The PAW files are H, O, Zn, Si_GW and Cl_GW. Each energy is the difference of two self-consistent total energies, with and without the hole (ΔSCF). The hole is spherical and has no spin, and the rest of the core is frozen. The runs have no spin. The electron leaves the slab. Our own classical correction turns the thin slab, with a hole in every cell, into a thick solid with one hole. It treats the hole as a charge in a layered dielectric (after Komsa and Pasquarello, Phys. Rev. Lett. 110, 095505, 2013), whose permittivity is the slab's own answer to a field in r²SCAN. With a hole the bands' fillings are held, with few or no empty bands, so VASP's warnings of too few bands and of their order are expected. The energy is minimised until a step gains under 3 meV, or for at most 16 steps (twice, if those still gain over 30), in PBEsol from the ground state's orbitals, and then in each other functional from the last one's. That aims at the state which grows out of the ground state, though where the hole pulls an empty level down, electrons can drift into it. Charges are Bader's, from critic2, and count the hole's own. They're only a rough guide to a shift, since a hole makes its atom's basin swell, and the border between two atoms of one element moves easily. So a species' gain of Bader electrons overstates what the hole draws from the slab, most of all where its atom is bonded to the surface. A bond here is a distance within about 0.4 Å of the sum of two covalent radii.", "scale": "The calculation gives only differences, so each functional is made to match one measured line of each element, which no shift depends on: Si 2p3/2 at 107.1 eV in SiH4 gas (our estimate from the 107.3 eV that Ozaki et al., 2016 give for Si 2p, which we take for the doublet's centre); Cl 2p3/2 at 207.39 eV in HCl gas (as given by Beach, 1985); O 1s at 539.9 eV in H2O gas (as given by Ozaki et al., 2016); Zn 2p3/2 at 1021.8 eV from the Fermi level in zinc (as given by the X-Ray Data Booklet), with HSE06 made to match r²SCAN on ZnMe2 gas instead. ", "known_errors": "Our lab check was on OH, water and small molecules on oxides, half of them on TiO₂. r²SCAN missed 14 measured shifts between two lines of one element in one sample by 0.30 eV on average, or 11% of their mean size (HSE06 by 0.31 eV and PBEsol by 0.29 eV), and by 1.1 at most, and had the right sign in 14 of the 14 of 0.2 eV or more. It missed 4 distances between lines of unlike elements by 0.34 eV on average, or 0.16% (HSE06 by 0.26 eV and PBEsol by 0.53 eV), and by 0.5 at most. That met our own marks. It had no case like this one, with such a species on this sort of substrate, so these values' errors may be larger. The scale of Zn is set in a metallic crystal, and carries over to other materials less well. On such scales r²SCAN's binding energies of gases were off from measurements by -0.1 to +0.1 eV for Sn, -1.2 to -0.3 eV for Ti, -1.1 to -0.3 eV for Cr, +0.3 to +0.4 eV for Fe and +0.2 to +0.9 eV for Co (at most 0.3%), and no other element was tested. A distance between such a line and another element's has that error too, and shifts between like compounds should be surer. On the molecules by which we chose the PAW files, r²SCAN's shifts differed on average from those of all-electron PySCF, whose whole core relaxes, by 0.18 eV for Si (7%; 6 molecules; 0.11 eV in the final-state part alone), 0.09 eV for Cl (3%; 7 molecules; 0.03 eV in the final-state part alone), 0.03 eV for O (2%; 8 molecules; 0.05 eV in the final-state part alone) and 0.14 eV for Zn (6%; 3 molecules; 0.29 eV in the final-state part alone). In tests on a few insulators and semiconductors, a line moved by 0.03 eV on average and 0.16 at most with the holes twice as far apart, at the same coverage (21 holes, in PBEsol); by 0.03 eV on average and 0.10 at most with a thicker slab (9 holes, in PBEsol); by 0.01 eV on average and 0.08 at most with a finer k-mesh (15 holes, in PBEsol); by 0.03 eV on average and 0.13 at most with a cutoff of 600 eV and exact projectors (9 holes, in r²SCAN). Between our thin slabs of one compound, the distance of the substrate's own lines from each other varies by up to about 0.4 eV (0.7 in SrTiO₃). No shift of a surface species from a free molecule was checked against measurements, and such a one also has the error of the face's vacuum level. The lines are for this coverage, and include the field of the species in the other cells. In three PBEsol tests outside metals, a quarter of the coverage moved a line by 0.14 to 0.37 eV, or 14 to 27% of the species' change to the vacuum level. A line also depends on its structure: bonds 0.02 Å shorter moved one molecule's Hf 4f by 0.22 eV.", "substrate": {"about": "Its own lines are of a hole on one atom near the clean slab's middle, which is only 5 Å under its outermost atoms, moved by their initial-state shifts to the mean of that element's atoms there.", "doubt": "This polar slab has a field of its own, which tilted the inner levels by about 0.14 eV a bilayer in a PBEsol test of one ending. That lowers the top's lines against the substrate's own by roughly 0.2 eV, which isn't taken out, and can be most of a shift.", "binding_energy_eV": {"Zn 2p3/2": {"r²SCAN": 1024.07, "HSE06": 1024.06, "PBEsol": 1024.09}, "O 1s": {"r²SCAN": 533.28, "HSE06": 533.11, "PBEsol": 533.52}}, "standard_deviation_of_those_atoms'_levels_in_r²SCAN_eV": {"Zn": 0.13, "O": 0.07}, "electronic_permittivity_in_the_slab's_middle_in_r²SCAN": 4.5, "change_of_the_vacuum_level_from_the_clean_face's_in_r²SCAN_eV": 1.67}, "lines": [{"line": "Si 2p3/2", "atom": "Si1", "which_is": "Si in SiHCl3, bonded to H and 3 Cl, and to O of the surface", "atoms_like_it_with_itself": 1, "bond_lengths_ang": {"H": [1.47], "Cl": [2.19, 2.19, 2.24], "surface O": [1.71]}, "height_over_the_clean_face's_outermost_heavy_atom_ang": 1.8, "binding_energy_eV": {"r²SCAN": 106.15, "HSE06": 106.25, "PBEsol": 105.93}, "shifts": [{"from": "free SiHCl3's Si bonded to H and 3 Cl", "eV": {"r²SCAN": -3.4, "HSE06": -3.36, "PBEsol": -3.45}, "initial-state_part_in_r²SCAN_eV": -1.97, "final-state_part_in_r²SCAN_eV": -1.43}], "in_r²SCAN": {"bader_charge_without_and_with_the_hole_e": [2.85, 2.2], "species'_gain_of_bader_electrons_with_the_hole": 0.31, "correction_for_the_hole's_images_already_included_eV": 3.32}}, {"line": "Cl 2p3/2", "atom": "Cl2", "which_is": "Cl in SiHCl3, bonded to Si", "atoms_like_it_with_itself": 1, "bond_lengths_ang": {"Si": [2.19]}, "hydrogen_bonds": ["accepted from O, 2.28 Å from the H"], "height_over_the_clean_face's_outermost_heavy_atom_ang": 3.0, "binding_energy_eV": {"r²SCAN": 202.18, "HSE06": 202.16, "PBEsol": 202.21}, "shifts": [{"from": "free SiHCl3's Cl bonded to Si", "eV": {"r²SCAN": -4.43, "HSE06": -4.44, "PBEsol": -4.38}, "initial-state_part_in_r²SCAN_eV": -2.96, "final-state_part_in_r²SCAN_eV": -1.47}], "in_r²SCAN": {"bader_charge_without_and_with_the_hole_e": [-0.74, 0.01], "species'_gain_of_bader_electrons_with_the_hole": 0.16, "correction_for_the_hole's_images_already_included_eV": 3.48}}, {"line": "Cl 2p3/2", "atom": "Cl3", "which_is": "Cl in SiHCl3, bonded to Si", "atoms_like_it_with_itself": 2, "bond_lengths_ang": {"Si": [2.24]}, "height_over_the_clean_face's_outermost_heavy_atom_ang": 1.2, "binding_energy_eV": {"r²SCAN": 202.6, "HSE06": 202.59, "PBEsol": 202.57}, "shifts": [{"from": "free SiHCl3's Cl bonded to Si", "eV": {"r²SCAN": -4.0, "HSE06": -4.0, "PBEsol": -4.02}, "initial-state_part_in_r²SCAN_eV": -2.26, "final-state_part_in_r²SCAN_eV": -1.74}], "in_r²SCAN": {"bader_charge_without_and_with_the_hole_e": [-0.74, -0.03], "species'_gain_of_bader_electrons_with_the_hole": 0.18, "range_of_the_like_atoms'_initial-state_shifts_from_this_one_eV": [0.0, 0.07], "correction_for_the_hole's_images_already_included_eV": 3.25}}, {"line": "O 1s", "atom": "O4", "which_is": "surface O bonded to H and Zn, and to Si of the species", "atoms_like_it_with_itself": 1, "bond_lengths_ang": {"H": [1.01], "Zn": [2.05], "species Si": [1.71]}, "hydrogen_bonds": ["donated to O, 1.59 Å from the H"], "height_over_the_clean_face's_outermost_heavy_atom_ang": 0.6, "binding_energy_eV": {"r²SCAN": 535.17, "HSE06": 535.12, "PBEsol": 535.16}, "shifts": [{"from": "the substrate's own line", "eV": {"r²SCAN": 1.89, "HSE06": 2.0, "PBEsol": 1.64}, "initial-state_part_in_r²SCAN_eV": 0.71, "final-state_part_in_r²SCAN_eV": 1.18}], "in_r²SCAN": {"bader_charge_without_and_with_the_hole_e": [-1.48, -0.91], "correction_for_the_hole's_images_already_included_eV": 3.15}}, {"line": "Zn 2p3/2", "atom": "Zn5", "which_is": "surface Zn bonded to 4 O", "atoms_like_it_with_itself": 3, "bond_lengths_ang": {"O": [1.96, 1.96, 2.0, 2.11]}, "height_over_the_clean_face's_outermost_heavy_atom_ang": -1.3, "binding_energy_eV": {"r²SCAN": 1024.7, "HSE06": 1024.77, "PBEsol": 1024.63}, "shifts": [{"from": "the substrate's own line", "eV": {"r²SCAN": 0.63, "HSE06": 0.71, "PBEsol": 0.54}, "initial-state_part_in_r²SCAN_eV": 0.42, "final-state_part_in_r²SCAN_eV": 0.21}], "in_r²SCAN": {"bader_charge_without_and_with_the_hole_e": [1.29, 1.85], "range_of_the_like_atoms'_initial-state_shifts_from_this_one_eV": [-0.09, 0.04], "correction_for_the_hole's_images_already_included_eV": 2.89}}, {"line": "O 1s", "atom": "O6", "which_is": "surface O bonded to H and 2 Zn", "atoms_like_it_with_itself": 1, "bond_lengths_ang": {"H": [0.96], "Zn": [2.07, 2.13]}, "hydrogen_bonds": ["accepted from O, 1.59 Å from the H"], "height_over_the_clean_face's_outermost_heavy_atom_ang": 0.2, "binding_energy_eV": {"r²SCAN": 534.76, "HSE06": 534.68, "PBEsol": 534.82}, "shifts": [{"from": "the substrate's own line", "eV": {"r²SCAN": 1.48, "HSE06": 1.57, "PBEsol": 1.3}, "initial-state_part_in_r²SCAN_eV": 0.4, "final-state_part_in_r²SCAN_eV": 1.08}], "in_r²SCAN": {"bader_charge_without_and_with_the_hole_e": [-1.29, -0.8], "correction_for_the_hole's_images_already_included_eV": 3.04}}], "agreement_of_the_functionals": {"shifts_whose_sign_they_agree_on": 6, "shifts_whose_sign_they_disagree_on": 0, "their_mean_span": "0.16 eV, or 6% of the shifts' mean size"}, "clean_face's_top_atoms'_binding_energies_in_r²SCAN_eV": ["O bonded to H and 3 Zn, 0.0 Å deep: 534.63", "Zn bonded to 5 O, 1.1 Å deep: 1024.53", "Zn bonded to 4 O, 1.4 Å deep: 1024.38", "O bonded to 4 Zn, 1.7 Å deep: 533.29", "O bonded to 4 Zn, 2.1 Å deep: 533.06"], "structure": {"about": "In Å, with z along the outward normal. The atoms with lines are numbered, and the rest of the species and the slab's nearest atoms follow.", "cell_ang": [[11.174, 0.0, 0.0], [-5.587, 9.677, 0.0], [0.0, 0.0, 24.0]], "atoms": ["Si1 0.00 0.00 0.00", "Cl2 0.69 1.73 1.17", "Cl3 2.13 -0.30 -0.60", "O4 -0.44 -1.09 -1.23", "Zn5 2.18 -5.66 -3.13", "O6 0.84 -3.29 -1.66", "H -0.31 -0.81 1.18", "Cl -1.66 1.25 -0.70", "H 1.11 -3.84 -0.92", "H 0.10 -1.95 -1.23", "O 3.26 -7.22 -3.63", "O 0.39 -5.40 -3.87", "O 3.17 -3.97 -3.52", "Zn -0.65 -0.66 -3.22", "Zn -0.48 -3.81 -3.18", "O 1.16 -6.99 -1.85", "Zn 2.13 -2.34 -3.06", "H 6.75 -7.09 -0.89", "O 0.36 -2.19 -3.91", "Zn 2.19 1.06 -2.97", "H 1.13 -7.00 -0.89", "Zn -3.50 0.91 -2.90", "Zn -0.43 -7.05 -3.19", "Zn 5.15 -7.16 -3.10", "Zn 3.21 -7.17 -5.61", "O 3.15 -0.67 -3.52", "O 2.29 -5.53 -6.27", "Zn 3.19 -3.92 -5.58", "O 6.82 -7.05 -1.86", "O -2.52 -0.71 -3.65", "Zn 0.37 -5.48 -5.81", "O 0.39 0.87 -3.78"]}, "run_times": ["the ground state of a slab in VASP, in PBEsol and then r²SCAN and then HSE06, with its answer to a field (119 atoms): 1,879 s on 16 vCPUs (Intel Xeon).", "a core hole of a slab in VASP, in PBEsol and then r²SCAN and then HSE06, 6 runs (119 atoms): 1,087 to 1,644 s each on 16 vCPUs (AMD EPYC, Intel Xeon)."]}